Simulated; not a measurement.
{"formula": "Rb2PbPuO6", "space_group": "R-3m", "property": "altermagnetism and spin splitting", "method": {"name": "r²SCAN", "program": "dft", "known_error": "Its classing of a given order agreed with a second analysis for all 137 antiferromagnets in our tests, so it is as sure as the calculated order and structure."}, "notes": ["These values belong to the calculated collinear order, which may well not be the real one, and another order would have others.", "The values leave out spin–orbit coupling.", "The remaining notes are on the crystal's structure and ground state.", "A partly filled 5f shell has several states in r²SCAN, and a calculation can end in one that is up to 0.1 eV per atom above the lowest, with another gap and another ranking of the magnetic orders. An order of the 5f electrons can distort a crystal far more here than it really does: in our tests it strained a cubic one by 3.5%.", "The moments on plutonium are the spins alone, without the orbital moment, which opposes the spin and is usually as large or larger. The real moments on plutonium, and their order, may be quite different, or they may vanish.", "r²SCAN puts the filled 5f levels of plutonium too high and the empty ones too low, so the real gap may be much wider than r²SCAN's, as it was by 1.5 to 2 eV in our tests of three dioxides.", "r²SCAN can choose the wrong magnetic order, or give one to a crystal that really has none."], "caution": "The crystal's structure or ground state is in some doubt; see the notes after the results.", "structure": {"cell": {"a": 6.108, "c": 30.145}, "sites": [["Rb", "6c", 0, 0, 0.1247], ["Rb", "6c", 0, 0, 0.3747], ["Pb", "3a", 0, 0, 0], ["Pb", "3b", 0, 0, 0.5], ["Pu", "6c", 0, 0, 0.2463], ["O", "18h", 0.1503, 0.8497, 0.7155], ["O", "18h", 0.161, 0.839, 0.2079]], "relaxed_in": "r²SCAN", "starting_structure": "a calculated one from the Alexandria database"}, "values": {"is_altermagnet": false, "largest_spin_moment_within_a_sphere_μB": 1.24}, "ground_state": {"method": "r²SCAN", "program": "dft", "energy_above_hull_meV_per_atom": 34, "magnetic_order": "antiferromagnetic"}, "notes_on_the_results": {"notes": ["In the calculated order, spins are parallel out to 6.11 Å, and opposed in all of the Pu–Pu pairs at 6.32 Å and in none at 8.53 Å. The real crystal's pattern can be another.", "It isn't an altermagnet, since a translation takes one spin's atoms to the other's, which makes the two spins' bands the same at every k-point. None of the orders that were searched is one.", "The remaining notes are on the crystal's structure and ground state.", "The crystal's relaxation began in space group Fm-3m with 10 atoms in the primitive cell, and didn't keep that symmetry.", "Against the structure on which the magnetic orders were first compared, the lowest one's relaxation shifts atoms by up to 0.15 Å.", "The ground state's band edges weren't searched for again with spin–orbit coupling, so its gap with that may be too wide."]}}